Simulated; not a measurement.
{"formula": "GeSiS3", "space_group": "P2_1/c", "property": "refractive index and optical absorption", "method": {"name": "r²SCAN+rVV10 by independent particles, moved to HSE06's gap, without excitons, local fields, phonons or spin–orbit coupling", "program": "dft", "known_error": "In our tests on 54 crystals with direct gaps over 1.2 eV, it missed the refractive index measured below the gap by 3% on average, while Abbe numbers were about a quarter too high, and absorption near the edge was often only half the measured."}, "notes": ["Local fields would lower the index and the absorption most for light polarised perpendicular to its layers. In our tests on four layered semiconductors, that index less the one within the layers was 0.2 to 0.6 too high, so a large birefringence may be half the real one, and a small one many times too small or of the wrong sign.", "The onsets share the error of HSE06's gap. In our tests on 150 semiconductors to which it gave 1 to 4 eV, HSE06 missed the measured gap by 0.3 eV on average, and was up to about 1 eV too narrow in ionic ones.", "Coordinates of k are in the reciprocal axes of the conventional cell.", "The remaining notes are on the crystal's structure and ground state.", "The gap in r²SCAN+rVV10 is typically 20 to 30% too narrow, by our tests."], "values": {"refractive_index_at_long_wavelengths": 2.48, "electronic_permittivity": 6.15, "refractive_index_at_589_nm": 2.63, "refractive_index_at_589_nm_by_polarisation": {"at 35° from a": 2.52, "along b": 2.65, "at 18° from c": 2.72}, "birefringence_at_long_wavelengths": 0.151, "birefringence_at_589_nm": 0.208, "abbe_number": 13, "onset_of_direct_absorption_at_1_per_μm_eV": 3.18, "onset_above_band_gap_eV": 0.29, "onset_of_direct_absorption_at_10_per_μm_eV": 3.78, "direct_absorption_at_589_nm_per_μm": 0, "efficiency_of_an_ideal_solar_cell_0.5_μm_thick_by_direct_absorption_percent": 3.5}, "structure": {"cell": {"a": 7.05, "b": 10.49, "c": 6.562, "beta": 107.14}, "sites": [["Ge", "4e", 0.1245, 0.0429, 0.2774], ["Si", "4e", 0.3083, 0.7245, 0.4861], ["S", "4e", 0.0492, 0.664, 0.9], ["S", "4e", 0.2169, 0.5295, 0.4398], ["S", "4e", 0.5084, 0.7355, 0.8039]], "relaxed_in": "r²SCAN+rVV10", "starting_structure": "a calculated one from the Alexandria database"}, "ground_state": {"method": "r²SCAN+rVV10", "program": "dft", "energy_above_hull_meV_per_atom": 26, "magnetic_order": "none"}, "notes_on_the_results": {"notes": ["Every transition is moved up by 0.56 eV, which makes the least direct gap 2.90 eV, as in HSE06. That is also its band gap, to within 0.02 eV.", "The transition across r²SCAN+rVV10's least direct gap, at the zone-boundary point k = (0.5, 0, 0), is forbidden or nearly so: its Kane energy 2|p|²/m is under 0.01 eV. The first transition at that point whose mean Kane energy is 1 eV or more lies 0.95 eV higher.", "Some polarisation reaches 1 per μm at 2.97 eV, and at 3.64 eV all of them do, a spread of 0.68 eV.", "Up to 10 eV, the mean ε₂, smoothed, has peaks of 8.6 at 4.8 eV and 9.3 at 6.2 eV.", "Sunlight (AM1.5G) offers 2.5 mA/cm² above the band gap of 2.90 eV, of which a film 500 nm thick on a mirror, with no reflection at its front, absorbs 1.5. With only the radiative loss of a perfect absorber with that gap, a film's efficiency would be 3.5%."]}, "run_times": {"this_property": ["HSE06 single point with band energies (20 atoms, 24 k-points, bands at 2 k-points): 2.6 min on 16 vCPUs (Intel Xeon).", "r²SCAN+rVV10 single point with independent-particle optics, 2 runs (20 atoms, 40 k-points): 9 s (1 k-point for the optics, 34 empty bands) and 5.2 min (86 empty bands) on 16 vCPUs (AMD EPYC).", "Together these used 2.1 vCPU-hours."]}}